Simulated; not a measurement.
{"formula": "NbPt", "space_group": "Pmma", "property": "a calculation that gave no result", "of": {"calculation": "the vibrations' shifts with pressure"}, "method": {"name": "the vibrations' shifts with pressure, for the crystal as relaxed in r²SCAN", "program": "dft"}, "notes": ["The remaining notes are on the crystal's structure and ground state.", "A real form can lie above another if it is made at high pressure or temperature. DFT can also misrank two forms, as r²SCAN puts rutile above anatase, and hcp Co above bcc."], "caution": "The crystal's structure or ground state is in some doubt; see the notes after the results.", "structure": {"cell": {"a": 4.655, "b": 2.785, "c": 5.028}, "sites": [["Nb", "2e", 0.25, 0, 0.1795], ["Pt", "2f", 0.25, 0.5, 0.6728]], "relaxed_in": "r²SCAN", "starting_structure": "a calculated one from the Materials Project"}, "ground_state": {"method": "r²SCAN", "program": "dft", "energy_above_hull_meV_per_atom": 18, "magnetic_order": "antiferromagnetic"}, "notes_on_the_results": {"notes": ["The force constants of the relaxed, squeezed and stretched cells couldn't all be had. The electrons settled in another magnetic state.", "The remaining notes are on the crystal's structure and ground state.", "The crystal lies 18 meV per atom above another structure of this formula, one built by analogy with a form of VPt, in space group P4/mmm.", "DFT often gives a metal weak moments that the real one lacks, so this one's may not be real."]}, "run_times": {"this_calculation": ["r²SCAN relaxation in a fixed cell, 8 runs (8 atoms, 672 k-points, spin-polarised): from 17 s (1 step) to 32 s (4 steps) on 16 vCPUs (AMD EPYC), summing to 3.6 min.", "r²SCAN finite-difference Γ-point phonons with their ground state (8 atoms, 672 k-points, spin-polarised): 8.1 min on 16 vCPUs (AMD EPYC).", "Together these used 3.1 vCPU-hours."]}}